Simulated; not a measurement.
{"material": "amorphous SiO₂/largely crystalline HfO₂ with an oxide layer of 75% Sn and 25% Sc", "family": "dipole layers between amorphous silica and largely crystalline hafnia", "design": {"dopant": "Sc", "codopant": "Sn", "share": 75}, "added_cations_1e14_per_cm2": {"Sc": 1.81, "Sn": 5.44}, "method": "Learned potentials made this structure. NEP89 quenched the two films, and PET-MAD relaxed them, and then, with every mass set to 25 u, melted the middle of the stack at 5000 K, held it at 3200 K for 4.5 ps, cooled it to 1400 K in 9 ps and then to 100 K, and relaxed it. r²SCAN at 500 eV (PAW, Γ point, dipole correction) then relaxed it for up to 12 steps, towards 0.12 eV/Å. Atoms tagged 0 stayed where the potentials put them, and those tagged 2 moved as one body. The undoped stacks' and crystalline oxides' values were calculated beforehand in the DFT code, with the same PAW files. A threshold shift is the vacuum step of a blank, which is the same stack with a layer of HfO₂, less this stack's.", "check_against_measurements": "This method missed its check: for six elements, differences between mean shifts were 0.32 V off, where 0.25 was allowed and predicting no change gives 0.44. That supports a large change's direction, and not its size. The other quantities are unchecked. Measured with Sc alone, in other stacks: −0.05 V for a whole film of its oxide, with fixed charge taken out (Adachi et al., ECS Transactions 11(4), 157, 2007). No measured shift was compared for Sn.", "limits": "There is no silicon channel, gate metal or fixed charge, and the layer was put at the interface by hand. The potentials have no explicit long-range electrostatics. PET-MAD's energies favour large dipoles more than r²SCAN's do, so it probably exaggerates differences between layers. The slab's free faces can set its gap. The melt's height is fixed by an assumed volume for each oxide, which the added thickness mostly repeats.", "note": "This is one small glass. Its step scatters from glass to glass by 0.6 to 1.2 V, depending on the layer, so only the mean of many is a prediction. A state's shares are as the DFT code divides it among the atoms, and another division would give other shares.", "zero_of_the_shifts": "The blank only adds HfO₂ to HfO₂, which should shift nothing, yet its vacuum step lies 0.26 ± 0.05 V from that of the stack with no layer, for an unknown cause. So the zero of these shifts is unsure by about that much, and those from the blank were mostly more negative than the measured ones. This layer's mean shift is negative from the blank and positive from the stack with no layer, so the calculation doesn't show which way it moves a threshold.", "threshold_shift_of_all_cells_V": {"mean": -0.063, "standard_error": 0.071, "cells": 120, "mean_from_the_stack_with_no_layer": 0.221}, "r2SCAN": {"vacuum_step_hafnia_less_silica_eV": -1.963, "slab_gap_eV": 3.255, "highest_filled_state_shares": {"Si": 0.04, "O": 0.96, "Hf": 0.0, "Sn": 0.0, "Sc": 0.0}, "lowest_empty_state_shares": {"Si": 0.0, "O": 0.54, "Hf": 0.28, "Sn": 0.17, "Sc": 0.0}, "threshold_shift_V": 0.803, "largest_force_left_eV_per_angstrom": 0.061, "dopants": {"Sc": {"effective_coordination_number": 4.55, "oxygen_bond_angstrom": 2.066, "share_of_its_oxygens_on_Si": 0.55, "share_of_its_oxygens_on_Hf": 0.45}, "Sn": {"effective_coordination_number": 4.83, "oxygen_bond_angstrom": 2.019, "share_of_its_oxygens_on_Si": 0.37, "share_of_its_oxygens_on_Hf": 0.59}}, "Si_O_Si_bridges": 39, "oxygens_on_one_Si": 18, "O_O_bonds": 0}, "structure_from_the_learned_potentials": {"cell_angstrom": [10.5, 10.5, 30.0], "elements": "Si Si O O Si O Si O Si Si O O O O O O Si O O Si O O Si O O O O O Si O O O O Si O O Si Si O O Si O Si Si O O Si Si O O O O O O Si O O O O O O O Si O O Si O Si Si O O Si O O O O O O Hf O Hf O O O Hf O O O O O O O Hf O O Hf O O O Hf O Hf Hf Hf Hf O Hf O Hf Hf O Hf O O O O O Hf O O Hf Hf O O Hf Hf O O O O O O O O O Hf Hf O O O Hf O Hf Hf O O O O Sn O O Sc Sn O Sn O O Sn O O O Sn O O O Sn Sc", "tags": "01010000111000011101111001001111111001100001110001010110001110011110111022211112211121111122122211112122122121122121211221212111121112221121111211111111111111111111111", "positions_angstrom": [[4.026, 0.804, 6.387], [3.442, 4.782, 13.938], [7.85, 9.579, 5.541], [6.221, 7.747, 9.908], [6.425, 9.243, 6.299], [7.815, 1.216, 8.755], [9.622, 6.257, 6.216], [5.628, 2.714, 9.034], [2.712, 7.74, 9.305], [2.593, 2.337, 11.209], [8.923, 6.748, 15.621], [0.784, 2.546, 5.696], [5.471, 4.987, 5.747], [0.204, 5.222, 5.516], [9.85, 6.064, 7.835], [4.112, 7.283, 8.461], [7.052, 2.271, 9.699], [2.167, 9.298, 9.126], [6.724, 6.075, 7.808], [5.572, 6.628, 8.958], [10.327, 4.608, 10.025], [3.414, 3.491, 10.379], [8.307, 3.899, 13.63], [9.876, 7.841, 5.869], [8.093, 5.905, 5.707], [1.066, 9.749, 16.38], [2.8, 4.302, 5.635], [1.184, 4.244, 7.709], [3.79, 7.259, 12.294], [4.305, 5.463, 15.143], [1.584, 6.514, 9.089], [1.936, 1.459, 9.998], [8.387, 7.369, 13.249], [4.59, 3.949, 9.358], [5.286, 5.303, 9.917], [3.598, 0.368, 7.92], [8.024, 10.09, 8.664], [9.492, 7.762, 14.445], [6.923, 1.419, 11.099], [4.524, 2.376, 6.231], [1.084, 0.961, 5.999], [5.212, 10.276, 5.915], [9.383, 9.387, 6.111], [7.695, 0.07, 11.562], [7.914, 3.609, 9.867], [3.674, 1.394, 12.025], [1.238, 4.073, 6.097], [2.177, 0.593, 8.709], [4.113, 4.438, 7.888], [3.321, 8.449, 13.318], [6.049, 7.687, 5.9], [3.255, 7.619, 10.844], [2.629, 0.649, 5.519], [8.2, 9.681, 10.239], [8.847, 4.625, 10.723], [6.734, 9.429, 7.901], [9.28, 9.691, 7.716], [1.032, 0.646, 7.587], [1.994, 4.344, 14.45], [1.494, 2.738, 12.31], [0.854, 0.117, 13.645], [10.432, 10.447, 5.418], [4.257, 4.004, 6.33], [9.007, 0.353, 12.45], [3.251, 5.813, 12.716], [9.736, 0.164, 13.893], [9.146, 9.362, 14.661], [0.467, 5.274, 8.729], [4.092, 1.92, 13.51], [6.729, 9.495, 12.302], [3.374, 1.331, 17.948], [6.55, 6.152, 6.214], [5.514, 9.816, 23.77], [7.98, 8.397, 22.428], [2.965, 9.94, 23.884], [7.936, 3.27, 16.664], [0.991, 1.209, 18.654], [0.165, 1.083, 21.782], [9.732, 4.258, 16.711], [10.488, 9.968, 23.926], [9.816, 1.394, 23.574], [7.676, 8.281, 18.331], [0.237, 8.341, 21.889], [8.536, 2.818, 20.411], [9.583, 4.731, 23.441], [5.87, 4.38, 18.777], [6.0, 1.618, 19.158], [4.993, 6.742, 19.202], [3.58, 3.001, 20.282], [9.804, 2.996, 18.397], [3.076, 6.598, 23.811], [8.004, 4.545, 22.257], [4.172, 1.142, 19.9], [0.58, 3.056, 23.72], [8.449, 6.423, 23.901], [6.736, 10.002, 22.2], [2.69, 6.451, 20.258], [0.857, 3.001, 16.372], [5.325, 5.148, 21.685], [1.85, 9.217, 14.688], [5.544, 1.341, 21.965], [3.728, 8.229, 19.904], [4.219, 8.28, 23.322], [1.909, 3.052, 22.194], [6.813, 10.194, 18.44], [2.732, 8.307, 21.908], [1.621, 10.003, 22.277], [6.382, 5.859, 16.684], [4.271, 1.094, 23.574], [1.687, 3.101, 18.224], [0.638, 4.961, 18.101], [9.641, 8.072, 23.478], [0.389, 6.483, 23.782], [5.29, 8.455, 21.612], [2.81, 4.845, 21.967], [8.324, 1.025, 18.25], [5.797, 1.784, 24.582], [4.053, 4.972, 19.988], [7.876, 10.003, 20.39], [8.667, 3.003, 24.282], [6.945, 6.372, 22.384], [10.026, 4.718, 19.82], [8.055, 0.913, 22.853], [3.325, 4.397, 18.014], [4.339, 4.981, 23.476], [7.48, 2.99, 18.693], [0.244, 4.914, 21.838], [2.768, 8.362, 18.209], [7.473, 2.55, 13.818], [3.495, 3.058, 23.645], [2.59, 10.11, 20.208], [7.53, 6.807, 20.506], [8.415, 5.04, 18.503], [5.568, 6.81, 23.758], [2.749, 1.189, 22.053], [1.703, 6.507, 22.213], [9.769, 1.282, 19.688], [5.056, 9.774, 19.323], [6.027, 4.336, 24.262], [1.032, 3.26, 20.224], [0.951, 2.68, 14.294], [5.421, 7.297, 12.626], [6.87, 6.404, 18.602], [6.856, 2.85, 23.343], [8.259, 6.108, 10.769], [5.368, 2.685, 16.201], [0.581, 7.684, 14.252], [10.159, 6.707, 19.943], [4.891, 4.49, 16.787], [7.155, 5.025, 13.829], [6.237, 0.252, 16.594], [7.425, 1.722, 15.525], [9.004, 8.276, 20.031], [10.293, 9.67, 19.372], [6.98, 6.6, 14.909], [5.239, 0.929, 14.119], [2.897, 1.744, 14.682], [1.525, 9.836, 18.274], [3.714, 9.707, 15.459], [9.021, 3.98, 12.185], [6.208, 8.319, 15.161], [4.33, 0.938, 16.197], [9.571, 1.442, 14.848], [9.653, 4.046, 14.626], [4.334, 3.51, 13.394], [7.172, 7.53, 11.594], [5.169, 9.274, 13.905]]}, "structure_after_r2SCAN": {"cell_angstrom": [10.5, 10.5, 30.0], "elements": "Si Si O O Si O Si O Si Si O O O O O O Si O O Si O O Si O O O O O Si O O O O Si O O Si Si O O Si O Si Si O O Si Si O O O O O O Si O O O O O O O Si O O Si O Si Si O O Si O O O O O O Hf O Hf O O O Hf O O O O O O O Hf O O Hf O O O Hf O Hf Hf Hf Hf O Hf O Hf Hf O Hf O O O O O Hf O O Hf Hf O O Hf Hf O O O O O O O O O Hf Hf O O O Hf O Hf Hf O O O O Sn O O Sc Sn O Sn O O Sn O O O Sn O O O Sn Sc", "tags": "01010000111000011101111001001111111001100001110001010110001110011110111022211112211121111122122211112122122121122121211221212111121112221121111211111111111111111111111", "positions_angstrom": [[4.026, 0.804, 6.387], [3.507, 4.792, 13.924], [7.85, 9.579, 5.541], [6.235, 7.754, 9.898], [6.425, 9.243, 6.299], [7.815, 1.216, 8.755], [9.622, 6.257, 6.216], [5.628, 2.714, 9.034], [2.715, 7.742, 9.298], [2.623, 2.345, 11.182], [9.061, 6.764, 15.578], [0.784, 2.546, 5.696], [5.471, 4.987, 5.747], [0.204, 5.222, 5.516], [9.85, 6.064, 7.835], [4.119, 7.283, 8.462], [7.058, 2.28, 9.692], [2.169, 9.304, 9.133], [6.724, 6.075, 7.808], [5.578, 6.631, 8.954], [10.338, 4.599, 10.02], [3.426, 3.508, 10.368], [8.364, 3.919, 13.599], [9.876, 7.841, 5.869], [8.093, 5.905, 5.707], [1.14, 9.698, 16.363], [2.8, 4.302, 5.635], [1.184, 4.244, 7.709], [3.842, 7.276, 12.271], [4.341, 5.467, 15.15], [1.586, 6.514, 9.093], [1.945, 1.467, 9.992], [8.482, 7.411, 13.207], [4.606, 3.962, 9.35], [5.299, 5.311, 9.918], [3.598, 0.368, 7.92], [8.024, 10.09, 8.664], [9.609, 7.779, 14.386], [6.96, 1.436, 11.103], [4.524, 2.376, 6.231], [1.084, 0.961, 5.999], [5.212, 10.276, 5.915], [9.383, 9.387, 6.111], [7.741, 0.092, 11.559], [7.913, 3.624, 9.844], [3.719, 1.414, 11.994], [1.238, 4.073, 6.097], [2.177, 0.593, 8.709], [4.113, 4.438, 7.888], [3.391, 8.481, 13.291], [6.049, 7.687, 5.9], [3.271, 7.629, 10.837], [2.629, 0.649, 5.519], [8.225, 9.681, 10.242], [8.856, 4.626, 10.699], [6.734, 9.429, 7.901], [9.28, 9.691, 7.716], [1.032, 0.646, 7.587], [2.053, 4.342, 14.406], [1.528, 2.738, 12.287], [0.918, 0.189, 13.66], [10.432, 10.447, 5.418], [4.257, 4.004, 6.33], [9.055, 0.362, 12.453], [3.321, 5.836, 12.719], [9.794, 0.184, 13.891], [9.255, 9.363, 14.656], [0.467, 5.274, 8.729], [4.165, 1.938, 13.465], [6.78, 9.513, 12.301], [3.508, 1.396, 17.917], [6.55, 6.152, 6.214], [5.652, 9.853, 23.728], [8.118, 8.434, 22.386], [3.103, 9.977, 23.842], [8.039, 3.312, 16.636], [1.098, 1.232, 18.539], [0.298, 1.125, 21.74], [9.835, 4.297, 16.663], [10.626, 10.004, 23.885], [9.954, 1.43, 23.532], [7.797, 8.324, 18.264], [0.387, 8.36, 21.86], [8.674, 2.865, 20.374], [9.721, 4.768, 23.399], [5.985, 4.426, 18.736], [6.124, 1.662, 19.135], [5.124, 6.784, 19.174], [3.718, 3.041, 20.286], [9.916, 3.041, 18.353], [3.214, 6.634, 23.769], [8.142, 4.582, 22.215], [4.297, 1.19, 19.854], [0.718, 3.093, 23.678], [8.587, 6.46, 23.86], [6.874, 10.038, 22.159], [2.814, 6.489, 20.215], [0.944, 3.03, 16.324], [5.468, 5.167, 21.648], [1.937, 9.256, 14.648], [5.682, 1.378, 21.923], [3.86, 8.264, 19.864], [4.357, 8.316, 23.28], [2.047, 3.089, 22.153], [6.929, 10.246, 18.405], [2.87, 8.343, 21.866], [1.759, 10.04, 22.235], [6.492, 5.897, 16.636], [4.409, 1.13, 23.533], [1.802, 3.131, 18.153], [0.756, 4.982, 18.06], [9.779, 8.109, 23.437], [0.527, 6.52, 23.741], [5.432, 8.473, 21.584], [2.948, 4.882, 21.925], [8.442, 1.07, 18.242], [5.935, 1.82, 24.54], [4.182, 5.008, 19.955], [7.98, 10.014, 20.349], [8.805, 3.04, 24.241], [7.083, 6.408, 22.342], [10.156, 4.757, 19.772], [8.193, 0.95, 22.811], [3.449, 4.423, 17.992], [4.477, 5.017, 23.434], [7.609, 3.029, 18.664], [0.383, 4.954, 21.79], [2.925, 8.412, 18.161], [7.514, 2.582, 13.802], [3.633, 3.094, 23.603], [2.689, 10.144, 20.167], [7.647, 6.851, 20.457], [8.525, 5.078, 18.478], [5.706, 6.846, 23.716], [2.887, 1.225, 22.011], [1.84, 6.544, 22.171], [9.924, 1.345, 19.644], [5.193, 9.823, 19.33], [6.165, 4.373, 24.22], [1.148, 3.257, 20.169], [1.013, 2.68, 14.258], [5.476, 7.318, 12.602], [6.994, 6.454, 18.55], [6.994, 2.887, 23.301], [8.283, 6.114, 10.772], [5.461, 2.721, 16.164], [0.696, 7.722, 14.17], [10.272, 6.754, 19.891], [5.01, 4.526, 16.756], [7.236, 5.065, 13.811], [6.316, 0.289, 16.577], [7.501, 1.76, 15.502], [9.112, 8.313, 19.965], [10.412, 9.716, 19.365], [7.118, 6.65, 14.875], [5.312, 0.949, 14.078], [2.98, 1.758, 14.65], [1.627, 9.844, 18.242], [3.799, 9.738, 15.436], [9.05, 3.963, 12.149], [6.317, 8.349, 15.128], [4.421, 0.976, 16.146], [9.601, 1.45, 14.857], [9.72, 4.051, 14.578], [4.403, 3.529, 13.368], [7.22, 7.565, 11.56], [5.242, 9.286, 13.875]]}, "run_times": ["melt and quench of 2 cells with the learned potential PET-MAD, 64 runs (167 atoms): 2,119 to 5,516 s each on 4 vCPUs (AMD EPYC, Intel Xeon).", "r²SCAN relaxation, 127 runs (167 atoms): 116 to 1,240 s each on 16 vCPUs (AMD EPYC, Intel Xeon).", "HSE06 single point, 4 runs (167 atoms): 439 to 842 s each on 16 vCPUs (AMD EPYC, Intel Xeon)."]}